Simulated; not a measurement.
{"formula": "Nb6IrAu", "space_group": "Pm-3", "property": "orbital make-up of the electronic states", "method": {"name": "r²SCAN, with Löwdin's projections of the states", "program": "our DFT code", "known_error": "In our tests on 61 crystals, our DFT code and VASP agreed within 0.05 eV on a centre and 1 point on a share nine times in ten, but another choice of orbitals often changes a share by 10 to 60% of itself, and typically moves a centre by 0.1 eV, or by 0.3 for an early metal's d and 0.7 for a metal's p."}, "notes": ["Our DFT code projects the states on free atoms' orbitals, made orthogonal by Löwdin's method, and our own script averages over energy, so counts and shares are approximate.", "A shell's centre is the mean energy of the middle 80% of its filled states, over all its element's atoms, and its marks are the means around their 10% and 90% points. Its count includes its share of the bonds, so a formally empty shell has one too.", "Energies are from the Fermi level, and states are counted down to −12 eV, or −17 for Nb 4d. A shell may have gaps between its marks, so its centre is a mean and needn't be a level. Weight in a distant band can pull a mark far out, and the centre too.", "Densities of states are of both spins, and are converged to about 5%, except beside narrow peaks and in dips. Those at the Fermi level are averaged over about 0.1 eV, so beside a steep edge they take in its tail.", "The rest of the states lies in shells that aren't named, such as most elements' outer s, or in no orbital, as between the atoms. Most metals' empty p shells aren't projected on, so their neighbours' counts and shares take in part of that weight.", "These states are calculated without spin–orbit coupling, which would split Au 5d and Ir 5d."], "structure": {"cell": {"a": 5.18}, "sites": [["Nb", "6f", 0.245, 0, 0.5], ["Ir", "1a", 0, 0, 0], ["Au", "1b", 0.5, 0.5, 0.5]], "relaxed_in": "r²SCAN", "starting_structure": "a calculated one, made by putting other elements into a structure from the Materials Project or the Crystallography Open Database and relaxing it with the learned potential PET-OMat"}, "values": {"filled_shells": {"Nb 4d": {"electrons_per_atom": 4.2, "centre_eV": -2.28, "lower_mark_eV": -5.1, "upper_mark_eV": -0.6}, "Ir 5d": {"electrons_per_atom": 7.8, "centre_eV": -3.6, "lower_mark_eV": -4.5, "upper_mark_eV": -1.6}, "Au 5d": {"electrons_per_atom": 9.4, "centre_eV": -5.79, "lower_mark_eV": -6.1, "upper_mark_eV": -3.9}}, "states_at_the_fermi_level_per_eV_per_atom": 0.81, "mean_states_per_eV_per_atom_in_ranges_from_the_fermi_level": {"−1.5 to 0 eV": 0.86, "−0.3 to 0 eV": 0.64, "0 to 0.3 eV": 1.07, "0 to 1.5 eV": 0.85}, "shares_at_the_fermi_level_percent": {"Nb 4d": 82, "Ir 5d": 6, "Au 5d": 4, "the rest": 8}, "states_at_the_fermi_level_per_eV_per_atom_of_its_element": {"Nb 4d": 0.88, "Ir 5d": 0.37, "Au 5d": 0.26}}, "ground_state": {"method": "r²SCAN", "program": "our DFT code", "energy_above_hull_meV_per_atom": 2, "magnetic_order": "none"}, "notes_on_the_results": {"notes": ["Within 1.5 eV of the Fermi level the density of states, per eV and atom and averaged over about 0.1 eV, is highest (1.28) at the lower end of that range. Within 1.5 eV of the Fermi level it is lowest (0.41) at +1.40 eV."]}, "run_times": {"this_property": ["Our DFT code, r²SCAN single point with density of states (8 atoms, 7×7×7 k-mesh, 13×13×13 k-mesh for the density of states): 24 s on 4 vCPUs (AMD EPYC)."]}}